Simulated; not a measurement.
{"formula": "RbMnScTe3", "space_group": "Cmcm", "property": "relaxed structure and formation energy", "method": {"name": "r²SCAN+rVV10", "program": "dft"}, "notes": ["A learned potential took the relaxation's first steps, and DFT finished it. No distortion of lower symmetry was looked for, except any that an order of spins or orbitals brings, so the crystal may be unstable against one.", "The values with spin–orbit coupling rest on a further run, with no atom moved and the spins started along c. All the others leave it out.", "The hull is built from a list of measured and predicted phases of these elements, in the same method. Most of those were relaxed by a learned potential and then loosely by DFT, which in a few left the potential's cell as it was.", "In our tests the cohesive energies of 22 transition metals missed by 0.4 eV per atom on average, and a compound carries its elements' errors in proportion.", "A label such as Te1 counts that element's sites, in the structure's order.", "Our list of phases has no other structure of this formula, so none was compared.", "Its gap is called direct or indirect in the zone of the magnetic cell, which is twice as large as the crystal's primitive cell and folds its bands.", "Without a U, the gap in r²SCAN+rVV10 of a compound with moments on an open d shell can be several times too narrow.", "With spin–orbit coupling a gap in r²SCAN+rVV10 is usually too narrow, so it needn't be nearer the real one than the gap without.", "r²SCAN+rVV10 can choose the wrong magnetic order, or give one to a crystal that really has none."], "caution": "Some of these results are doubtful; see the notes after them.", "values": {"formation_energy_eV_per_atom": -1.194, "energy_above_hull_meV_per_atom": 0, "cohesive_energy_eV_per_atom": 3.86, "band_gap_eV": 1.33, "gap_is_direct": false, "least_direct_gap_eV": 1.34, "density_g_per_cm3": 4.9, "volume_Å3_per_atom": 32.1, "magnetic_order": "antiferromagnetic", "kind_of_order_is_decided_in_this_method": true, "net_moment_μB_per_formula_unit": 0.0, "formation_energy_with_spin_orbit_eV_per_atom": -1.186, "band_gap_with_spin_orbit_eV": 1.17, "dimensions_of_bonding": 3, "is_polar": false, "nearest_neighbours_Å": {"Mn–Te": 2.66, "Sc–Te": 2.97, "Rb–Te": 3.64}, "neighbours": {"Rb": "8 Te (2 at 3.64, 4 at 3.73 and 2 at 3.90 Å)", "Mn": "4 Te (2 at 2.66 and 2 at 2.70 Å) [MnTe₄ tetrahedron, angles 105 to 118°]", "Sc": "6 Te (4 at 2.97 and 2 at 3.00 Å) [ScTe₆ octahedron, angles 86 to 94°]", "Te1": "2 Mn at 2.70 Å (105° apart), 2 Sc at 3.00 Å and 2 Rb at 3.64 Å", "Te2": "1 Mn at 2.66 Å, 2 Sc at 2.97 Å and 3 Rb (2 at 3.73 and 1 at 3.90 Å)"}, "shortest_distances_of_other_pairs_Å": {"Mn–Sc": 3.59}, "lowest_mixture_of_other_formulas": [{"formula": "Rb2Mn3Te4", "space_group": "Ibam", "share_of_atoms": 0.5, "formation_energy_eV_per_atom": -0.913, "structure_is_from": "the Materials Project"}, {"formula": "RbSc3Te5", "space_group": "C2/m", "share_of_atoms": 0.5, "formation_energy_eV_per_atom": -1.473, "structure_is_by_analogy": true}], "energy_above_that_mixture_meV_per_atom": -1}, "structure": {"cell": {"a": 4.269, "b": 16.026, "c": 11.262}, "sites": [["Rb", "4c", 0, 0.2513, 0.25], ["Mn", "4c", 0, 0.5384, 0.25], ["Sc", "4a", 0, 0, 0], ["Te", "4c", 0, 0.9354, 0.25], ["Te", "8f", 0, 0.376, 0.5475]], "relaxed_in": "r²SCAN+rVV10", "before_relaxation": {"source": "a calculated one from the Alexandria database", "space_group": "Cmcm", "cell": {"a": 4.315, "b": 16.572, "c": 11.314}, "sites": [["Rb", "4c", 0, 0.2495, 0.25], ["Mn", "4c", 0, 0.5352, 0.25], ["Sc", "4a", 0, 0, 0], ["Te", "4c", 0, 0.9351, 0.25], ["Te", "8f", 0, 0.3805, 0.5494]]}}, "notes_on_the_results": {"notes": ["Through its 4 Te, Mn shares edges with 4 Sc, and corners with 2 Mn (Mn–Te–Mn 105°). Through its 6 Te, Sc shares edges with 4 Mn and 2 Sc, and corners with 2 Sc (Sc–Te–Sc 140°). That count leaves out Rb.", "The formation energy is relative to bcc Rb, antiferromagnetic δ-Mn (lower in r²SCAN+rVV10 than its usual form), hcp Sc (ferromagnetic in r²SCAN+rVV10, unlike the real metal; the moments lower that metal by about 40 meV per Sc atom) and trigonal Te.", "The relaxed crystal is itself among the listed phases, one from OQMD.", "Its band edges weren't searched for again with spin–orbit coupling, so its gap with that may be too wide."], "on_the_method": {"known_error": "On compounds with a large volume per atom in our tests, it missed measured formation enthalpies by 0.06 eV per atom and volumes by 1.7% on average. Its competing phases and elements may have used any of our builds. Put on one zero, their energies agreed within 0.13 meV per atom in nine of ten, but about one magnetic run in fifty ended in another state."}}, "run_times": {"relaxation_and_ground_state": ["The learned potential PET-OMat, first guess at the structure, which DFT may not use (12 atoms): 12 s on 4 vCPUs (AMD EPYC).", "r²SCAN+rVV10 single point (12 atoms, 24 k-points, spin-polarised): 25 s on 4 vCPUs (Intel Xeon).", "r²SCAN+rVV10 single point, 14 runs (spin-polarised): from 11 s (12 atoms, 81 k-points, light settings) to 43 s (24 atoms, 40 k-points, light settings) on 16 vCPUs, summing to 5.9 min.", "r²SCAN+rVV10 relaxation, 2 runs (spin-polarised): 10 s (12 atoms, 81 k-points, 6 steps) and 34 s (24 atoms, 12 k-points, 5 steps) on 16 vCPUs.", "r²SCAN+rVV10 single point with band energies, 5 runs (24 atoms, spin-polarised): from 11 s (8 k-points, bands at 14 k-points) to 3.3 min (60 k-points, bands at 63 k-points) on 16 vCPUs, summing to 5.3 min.", "r²SCAN+rVV10+SOC single point with band energies (24 atoms, 8 k-points, bands at 14 k-points): 34 s on 16 vCPUs (AMD EPYC).", "Together these used 3.4 vCPU-hours."]}}